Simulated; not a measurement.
{"material": "amorphous SiO₂/largely crystalline HfO₂ with an oxide layer of 75% Mo and 25% Sc", "family": "dipole layers between amorphous silica and largely crystalline hafnia", "design": {"dopant": "Sc", "codopant": "Mo", "share": 75}, "added_cations_1e14_per_cm2": {"Mo": 5.44, "Sc": 1.81}, "method": "Learned potentials made this structure. NEP89 quenched the two films, and PET-MAD relaxed them, and then, with every mass set to 25 u, melted the middle of the stack at 5000 K, held it at 3200 K for 4.5 ps, cooled it to 1400 K in 9 ps and then to 100 K, and relaxed it. r²SCAN at 500 eV (PAW, Γ point, dipole correction) then relaxed it for up to 12 steps, towards 0.12 eV/Å. Atoms tagged 0 stayed where the potentials put them, and those tagged 2 moved as one body. The undoped stacks' and crystalline oxides' values were calculated beforehand in the DFT code, with the same PAW files. A threshold shift is the vacuum step of a blank, which is the same stack with a layer of HfO₂, less this stack's.", "check_against_measurements": "This method missed its check: for six elements, differences between mean shifts were 0.32 V off, where 0.25 was allowed and predicting no change gives 0.44. That supports a large change's direction, and not its size. The other quantities are unchecked. No measured shift was compared for Mo. Measured with Sc alone, in other stacks: −0.05 V for a whole film of its oxide, with fixed charge taken out (Adachi et al., ECS Transactions 11(4), 157, 2007).", "limits": "There is no silicon channel, gate metal or fixed charge, and the layer was put at the interface by hand. The potentials have no explicit long-range electrostatics. PET-MAD's energies favour large dipoles more than r²SCAN's do, so it probably exaggerates differences between layers. The slab's free faces can set its gap. The melt's height is fixed by an assumed volume for each oxide, which the added thickness mostly repeats.", "note": "This is one small glass. Its step scatters from glass to glass by 0.6 to 1.2 V, depending on the layer, so only the mean of many is a prediction. A state's shares are as the DFT code divides it among the atoms, and another division would give other shares.", "zero_of_the_shifts": "The blank only adds HfO₂ to HfO₂, which should shift nothing, yet its vacuum step lies 0.26 ± 0.05 V from that of the stack with no layer, for an unknown cause. So the zero of these shifts is unsure by about that much, and those from the blank were mostly more negative than the measured ones. This layer's mean shift is negative from the blank and positive from the stack with no layer, so the calculation doesn't show which way it moves a threshold.", "threshold_shift_of_all_cells_V": {"mean": -0.142, "standard_error": 0.07, "cells": 127, "mean_from_the_stack_with_no_layer": 0.121}, "r2SCAN": {"vacuum_step_hafnia_less_silica_eV": -1.635, "slab_gap_eV": 2.729, "highest_filled_state_shares": {"Si": 0.0, "O": 0.95, "Hf": 0.05, "Mo": 0.0, "Sc": 0.0}, "lowest_empty_state_shares": {"Si": 0.0, "O": 0.41, "Hf": 0.02, "Mo": 0.57, "Sc": 0.01}, "threshold_shift_V": 0.019, "largest_force_left_eV_per_angstrom": 0.038, "dopants": {"Mo": {"effective_coordination_number": 4.04, "oxygen_bond_angstrom": 1.791, "share_of_its_oxygens_on_Si": 0.08, "share_of_its_oxygens_on_Hf": 0.52}, "Sc": {"effective_coordination_number": 4.07, "oxygen_bond_angstrom": 1.985, "share_of_its_oxygens_on_Si": 0.62, "share_of_its_oxygens_on_Hf": 0.12}}, "Si_O_Si_bridges": 44, "oxygens_on_one_Si": 8, "O_O_bonds": 0}, "structure_from_the_learned_potentials": {"cell_angstrom": [10.5, 10.5, 30.0], "elements": "Si O Si O O O O O O Si O O O O Si Si O Si O Si O O O O Si O Si Si O O Si O O Si Si Si O O O Si O Si O O O Si Si Si Si O O O O O O O O O O O Si Si O O Si O O Si O O O O Hf O O O O O O O O O O O Hf Hf Hf O Hf O O O O O Hf Hf O O Hf O Hf O O O Hf O O O O Hf Hf O O Hf O O O O Hf Hf O O Hf Hf O O Hf O O Hf O O O Hf Hf O O O Hf O Hf O Hf O O O O O Mo O O Mo Mo O O O O O O Sc O O O Sc O Mo O O Mo O O O Mo", "tags": "11101010110010101110000110000110000010011010110111100110111000100001110011112122211211121222111221212222121122212221211121121112211112211221222211111111111111111111111111111", "positions_angstrom": [[5.926, 9.99, 10.502], [10.465, 0.987, 10.269], [2.636, 8.188, 11.53], [9.895, 1.526, 6.072], [6.628, 2.398, 12.247], [2.95, 8.216, 5.35], [3.783, 7.159, 12.082], [3.954, 6.67, 8.775], [9.259, 2.476, 12.009], [2.733, 10.198, 16.3], [7.539, 0.433, 5.304], [5.524, 9.154, 5.275], [1.251, 7.362, 11.617], [8.316, 4.594, 7.716], [10.102, 1.088, 11.884], [4.426, 3.384, 8.598], [3.605, 1.412, 12.426], [7.247, 4.459, 8.922], [2.226, 2.072, 10.312], [0.412, 2.685, 6.615], [1.203, 8.597, 7.261], [1.874, 0.763, 8.24], [1.94, 2.366, 6.199], [7.292, 5.833, 9.789], [8.168, 6.03, 11.158], [10.326, 4.081, 6.05], [7.068, 9.426, 5.745], [8.041, 10.284, 8.345], [0.317, 2.795, 8.244], [5.503, 8.571, 9.864], [2.377, 0.446, 13.161], [9.375, 7.399, 7.296], [2.1, 6.208, 6.844], [9.219, 7.242, 5.678], [4.06, 9.236, 6.005], [2.875, 1.327, 7.05], [2.781, 0.227, 14.716], [3.12, 4.274, 8.27], [8.546, 5.795, 5.353], [7.854, 3.201, 11.595], [6.139, 9.981, 12.114], [1.636, 7.568, 6.072], [2.147, 6.687, 14.349], [5.764, 4.244, 8.245], [7.674, 3.276, 9.964], [3.74, 1.746, 10.77], [8.265, 1.59, 6.181], [4.172, 8.237, 9.021], [0.458, 6.756, 10.352], [4.525, 3.047, 10.202], [7.396, 10.301, 9.832], [0.289, 7.352, 5.145], [3.415, 0.221, 6.006], [9.75, 5.816, 10.788], [2.93, 8.667, 9.997], [9.588, 9.929, 8.009], [7.846, 4.75, 12.132], [4.672, 0.516, 10.231], [9.287, 10.31, 12.374], [7.849, 1.303, 7.759], [10.303, 8.498, 8.059], [2.657, 5.803, 8.319], [1.46, 5.936, 9.388], [7.112, 9.356, 7.377], [8.732, 4.411, 6.172], [4.313, 8.902, 7.556], [8.168, 8.371, 5.144], [1.019, 1.689, 9.268], [2.524, 9.524, 12.426], [10.407, 8.071, 9.585], [4.19, 2.051, 7.695], [7.878, 3.098, 5.679], [4.24, 9.982, 19.266], [7.838, 8.392, 17.336], [0.72, 6.203, 21.192], [4.682, 7.702, 14.675], [0.767, 4.366, 24.855], [1.148, 3.125, 19.952], [4.269, 4.366, 24.855], [0.768, 9.615, 24.856], [9.52, 1.957, 22.846], [4.271, 0.739, 21.17], [2.562, 0.907, 19.241], [7.769, 9.614, 24.855], [7.502, 9.708, 18.924], [4.487, 4.717, 19.549], [5.942, 7.448, 20.696], [4.27, 9.615, 24.855], [2.418, 7.358, 20.724], [6.02, 9.932, 23.036], [6.017, 1.959, 22.846], [9.52, 9.932, 23.035], [4.149, 8.558, 20.831], [6.352, 6.232, 16.205], [1.624, 2.346, 17.86], [2.518, 8.464, 24.426], [4.266, 7.175, 24.793], [3.417, 3.526, 18.254], [9.52, 3.215, 24.428], [4.191, 3.29, 20.926], [4.269, 5.8, 23.325], [7.771, 4.365, 24.856], [7.771, 7.173, 24.796], [4.27, 1.925, 24.802], [9.541, 7.556, 20.733], [2.519, 4.684, 23.037], [7.629, 8.644, 20.722], [0.0, 4.003, 14.585], [9.52, 4.679, 23.033], [6.019, 3.214, 24.429], [9.52, 8.464, 24.427], [7.91, 1.17, 20.987], [0.769, 7.173, 24.8], [4.27, 0.553, 23.33], [2.513, 7.21, 22.842], [4.301, 5.989, 21.203], [0.77, 1.924, 24.801], [10.234, 1.28, 18.848], [0.801, 10.053, 19.285], [4.086, 3.688, 16.107], [2.521, 1.962, 22.848], [9.512, 9.175, 19.183], [9.782, 2.115, 20.592], [2.519, 3.216, 24.43], [0.792, 0.783, 21.195], [5.781, 8.646, 18.932], [2.588, 2.12, 20.844], [6.02, 4.682, 23.038], [6.02, 7.208, 22.844], [5.995, 1.972, 20.744], [7.704, 6.111, 21.225], [9.072, 6.402, 19.129], [2.422, 2.731, 16.072], [7.77, 0.55, 23.328], [0.769, 5.802, 23.326], [8.879, 3.865, 20.28], [0.824, 8.674, 20.828], [7.769, 1.923, 24.798], [0.771, 0.552, 23.329], [6.112, 6.017, 19.186], [7.771, 5.799, 23.326], [9.522, 7.207, 22.844], [6.019, 8.465, 24.426], [2.52, 9.936, 23.038], [5.122, 2.188, 15.002], [0.877, 6.582, 17.338], [7.695, 8.115, 14.569], [9.162, 5.983, 15.849], [7.866, 5.042, 19.36], [6.946, 0.563, 14.687], [2.518, 8.55, 16.265], [6.814, 1.786, 16.067], [7.734, 7.186, 16.047], [3.019, 6.24, 19.091], [0.055, 3.598, 17.252], [4.053, 10.421, 17.205], [0.982, 1.161, 12.804], [8.033, 4.486, 17.731], [5.952, 0.625, 19.282], [5.622, 1.217, 13.302], [1.426, 0.334, 17.091], [8.204, 2.908, 15.517], [7.495, 0.718, 17.287], [7.857, 9.098, 12.802], [2.418, 8.659, 18.845], [2.478, 7.067, 17.39], [6.346, 3.672, 19.774], [3.476, 5.79, 16.641], [9.532, 4.154, 15.93], [4.277, 4.804, 14.356], [7.928, 7.461, 11.802], [5.862, 2.978, 17.076], [3.765, 6.511, 13.881]]}, "structure_after_r2SCAN": {"cell_angstrom": [10.5, 10.5, 30.0], "elements": "Si O Si O O O O O O Si O O O O Si Si O Si O Si O O O O Si O Si Si O O Si O O Si Si Si O O O Si O Si O O O Si Si Si Si O O O O O O O O O O O Si Si O O Si O O Si O O O O Hf O O O O O O O O O O O Hf Hf Hf O Hf O O O O O Hf Hf O O Hf O Hf O O O Hf O O O O Hf Hf O O Hf O O O O Hf Hf O O Hf Hf O O Hf O O Hf O O O Hf Hf O O O Hf O Hf O Hf O O O O O Mo O O Mo Mo O O O O O O Sc O O O Sc O Mo O O Mo O O O Mo", "tags": "11101010110010101110000110000110000010011010110111100110111000100001110011112122211211121222111221212222121122212221211121121112211112211221222211111111111111111111111111111", "positions_angstrom": [[5.91, 10.022, 10.49], [10.508, 1.026, 10.268], [2.629, 8.283, 11.503], [9.895, 1.526, 6.072], [6.588, 2.4, 12.181], [2.95, 8.216, 5.35], [3.839, 7.312, 12.019], [3.954, 6.67, 8.775], [9.24, 2.466, 12.014], [2.985, 10.516, 16.229], [7.539, 0.433, 5.304], [5.524, 9.154, 5.275], [1.275, 7.412, 11.614], [8.316, 4.594, 7.716], [10.154, 1.132, 11.872], [4.426, 3.384, 8.598], [3.667, 1.494, 12.375], [7.247, 4.453, 8.913], [2.271, 2.115, 10.274], [0.412, 2.685, 6.615], [1.203, 8.597, 7.261], [1.874, 0.763, 8.24], [1.94, 2.366, 6.199], [7.31, 5.821, 9.786], [8.188, 6.0, 11.153], [10.326, 4.081, 6.05], [7.068, 9.426, 5.745], [8.041, 10.284, 8.345], [0.317, 2.795, 8.244], [5.484, 8.593, 9.875], [2.441, 0.572, 13.105], [9.375, 7.399, 7.296], [2.1, 6.208, 6.844], [9.219, 7.242, 5.678], [4.06, 9.236, 6.005], [2.875, 1.327, 7.05], [2.972, 0.473, 14.633], [3.12, 4.274, 8.27], [8.546, 5.795, 5.353], [7.844, 3.188, 11.571], [6.137, 10.038, 12.1], [1.636, 7.568, 6.072], [2.337, 6.906, 14.345], [5.764, 4.244, 8.245], [7.684, 3.264, 9.942], [3.781, 1.789, 10.737], [8.265, 1.59, 6.181], [4.164, 8.243, 9.017], [0.476, 6.771, 10.364], [4.565, 3.089, 10.198], [7.405, 10.288, 9.844], [0.289, 7.352, 5.145], [3.415, 0.221, 6.006], [9.78, 5.822, 10.818], [2.906, 8.718, 9.956], [9.588, 9.929, 8.009], [7.86, 4.726, 12.123], [4.674, 0.544, 10.175], [9.416, 10.302, 12.323], [7.849, 1.303, 7.759], [10.303, 8.498, 8.059], [2.657, 5.803, 8.319], [1.473, 5.945, 9.402], [7.112, 9.356, 7.377], [8.732, 4.411, 6.172], [4.313, 8.902, 7.556], [8.168, 8.371, 5.144], [1.047, 1.716, 9.258], [2.522, 9.623, 12.404], [10.401, 8.069, 9.587], [4.19, 2.051, 7.695], [7.878, 3.098, 5.679], [4.647, 10.447, 19.119], [8.287, 8.834, 17.212], [1.134, 6.717, 21.057], [4.847, 8.052, 14.533], [1.193, 4.927, 24.727], [1.551, 3.611, 19.806], [4.695, 4.927, 24.727], [1.194, 10.176, 24.728], [9.946, 2.518, 22.718], [4.68, 1.262, 21.044], [2.968, 1.364, 19.111], [8.194, 10.175, 24.727], [7.912, 10.184, 18.758], [4.905, 5.192, 19.425], [6.363, 7.949, 20.56], [4.696, 10.175, 24.727], [2.82, 7.857, 20.6], [6.445, 10.493, 22.908], [6.443, 2.52, 22.718], [9.946, 10.492, 22.907], [4.557, 9.069, 20.678], [6.655, 6.721, 16.213], [1.946, 2.778, 17.748], [2.944, 9.025, 24.298], [4.691, 7.735, 24.665], [3.81, 3.955, 18.147], [9.946, 3.776, 24.3], [4.6, 3.808, 20.811], [4.695, 6.36, 23.197], [8.197, 4.926, 24.728], [8.197, 7.734, 24.668], [4.696, 2.486, 24.674], [9.937, 8.067, 20.604], [2.944, 5.244, 22.909], [8.03, 9.168, 20.586], [0.352, 4.398, 14.39], [9.946, 5.24, 22.905], [6.445, 3.775, 24.301], [9.946, 9.024, 24.299], [8.319, 1.706, 20.888], [1.195, 7.734, 24.672], [4.696, 1.113, 23.202], [2.939, 7.771, 22.714], [4.74, 6.508, 21.069], [1.196, 2.485, 24.673], [10.604, 1.752, 18.748], [1.193, 10.526, 19.184], [4.419, 4.044, 16.023], [2.947, 2.523, 22.719], [9.916, 9.645, 19.069], [10.193, 2.635, 20.479], [2.945, 3.777, 24.302], [1.22, 1.317, 21.08], [6.199, 9.12, 18.778], [3.01, 2.614, 20.7], [6.446, 5.243, 22.909], [6.446, 7.768, 22.716], [6.411, 2.468, 20.609], [8.133, 6.638, 21.094], [9.467, 6.916, 18.985], [2.743, 3.087, 15.978], [8.196, 1.11, 23.2], [1.194, 6.362, 23.198], [9.307, 4.38, 20.121], [1.231, 9.191, 20.746], [8.195, 2.484, 24.67], [1.196, 1.113, 23.201], [6.537, 6.506, 19.063], [8.197, 6.36, 23.198], [9.948, 7.768, 22.716], [6.445, 9.025, 24.297], [2.946, 10.496, 22.91], [5.363, 2.436, 14.999], [1.218, 6.844, 17.292], [7.866, 8.517, 14.497], [9.472, 6.391, 15.614], [8.285, 5.546, 19.204], [7.233, 0.933, 14.604], [2.718, 8.887, 16.176], [7.15, 2.218, 15.911], [8.066, 7.6, 15.962], [3.406, 6.677, 18.993], [0.368, 3.981, 17.048], [4.35, 10.743, 17.061], [1.028, 1.272, 12.796], [8.44, 4.986, 17.578], [6.346, 1.095, 19.16], [5.679, 1.266, 13.366], [1.733, 0.71, 17.041], [8.52, 3.347, 15.306], [7.862, 1.203, 17.16], [7.922, 9.15, 12.603], [2.765, 9.062, 18.734], [2.791, 7.413, 17.302], [6.761, 4.154, 19.637], [3.814, 6.167, 16.532], [9.867, 4.566, 15.722], [4.591, 5.109, 14.267], [7.911, 7.418, 11.806], [6.262, 3.492, 16.9], [3.95, 6.782, 13.836]]}, "run_times": ["melt and quench of 2 cells with the learned potential PET-MAD, 64 runs (173 atoms): 3,276 to 6,754 s each on 4 vCPUs (AMD EPYC).", "r²SCAN relaxation, 128 runs (173 atoms): 110 to 1,056 s each on 16 vCPUs (AMD EPYC, Intel Xeon).", "HSE06 single point, 4 runs (173 atoms): 512 to 878 s each on 16 vCPUs (AMD EPYC, Intel Xeon)."]}